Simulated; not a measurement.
{"formula": "MnNb2O6", "space_group": "Pbcn", "property": "relaxed structure and formation energy", "method": {"name": "r²SCAN+U (U = 1.7 eV on Mn)", "program": "dft", "known_error": "On oxides and halides with a U in our tests, it missed measured formation enthalpies by 0.03 eV per atom and volumes by 1% on average. Its competing phases and elements may have used one too. Put on one zero, their energies agreed within 0.13 meV per atom in nine of ten, but about one magnetic run in fifty ended in another state."}, "notes": ["A learned potential took the relaxation's first steps, and DFT finished it. No distortion of lower symmetry was looked for, except any that an order of spins or orbitals brings, so the crystal may be unstable against one.", "The hull is built from a list of measured and predicted phases of these elements, in the same method. Most of those were relaxed by a learned potential and then loosely by DFT, which in a few left the potential's cell as it was.", "The energies of the metals with a U, and of O₂, F₂ and Cl₂, each have a shift that is fitted to measured formation enthalpies.", "A label such as O1 counts that element's sites, in the structure's order.", "The formation energy is relative to Mn's fitted energy, bcc Nb and O₂'s fitted energy.", "Its gap is called direct or indirect in the zone of the magnetic cell, which is twice as large as the crystal's primitive cell and folds its bands.", "In our tests on oxides of divalent Mn or Ni, the gap in r²SCAN with a U was mostly too narrow, by up to 1.8 eV.", "r²SCAN+U can choose the wrong magnetic order, or give one to a crystal that really has none."], "values": {"formation_energy_eV_per_atom": -2.861, "energy_above_hull_meV_per_atom": 0, "band_gap_eV": 2.74, "gap_is_direct": false, "least_direct_gap_eV": 2.77, "density_g_per_cm3": 5.26, "volume_Å3_per_atom": 11.81, "magnetic_order": "antiferromagnetic", "kind_of_order_is_decided_in_this_method": true, "net_moment_μB_per_formula_unit": 0.0, "dimensions_of_bonding": 3, "is_polar": false, "nearest_neighbours_Å": {"Nb–O": 1.8, "Mn–O": 2.14}, "neighbours": {"Mn": "6 O (2 at 2.14, 2 at 2.15 and 2 at 2.22 Å) [MnO₆ octahedron, angles 80 to 106°]", "Nb": "6 O at 1.80 to 2.32 Å [NbO₆ octahedron, uneven bonds, angles 75 to 105°]", "O1": "1 Nb at 1.80 Å and 2 Mn at 2.14 and 2.22 Å", "O2": "2 Nb at 1.92 and 2.08 Å and 1 Mn at 2.15 Å", "O3": "3 Nb (1 at 1.95, 1 at 2.07 and 1 at 2.32 Å, the nearest two 132° apart)"}, "shortest_distances_of_other_pairs_Å": {"Mn–Mn": 3.27, "Nb–Nb": 3.3, "Mn–Nb": 3.52}, "lowest_mixture_of_other_formulas": [{"formula": "Nb2O5", "space_group": "C2/c", "share_of_atoms": 0.583, "formation_energy_eV_per_atom": -2.995, "structure_is_from": "the Materials Project"}, {"formula": "Mn4Nb2O9", "space_group": "P-3c1", "share_of_atoms": 0.417, "formation_energy_eV_per_atom": -2.533, "structure_is_from": "the Materials Project"}], "energy_above_that_mixture_meV_per_atom": -59}, "measured": ["Measured at an unlisted temperature: a = 14.424 Å, b = 5.761 Å and c = 5.084 Å (Weitzel, Zeitschrift für Kristallographie 144, 238, 1976; COD 8103682). The relaxed volume is 0.6% larger. In the measured cell, the relaxed fractional coordinates put every atom within 0.08 Å of its measured place.", "The measured magnetic order is antiferromagnetic, with moments that alternate along zigzag chains, at low temperature (quoted by Hneda et al., Physical Review B, 2017).", "The measured Néel temperature is 4.4 K, by magnetic susceptibility, on a powder (Hneda et al., Physical Review B, 2017).", "The measured Weiss temperature is −24.5 K, by magnetic susceptibility, on a powder (Hneda et al., Physical Review B, 2017).", "A real order can be non-collinear, or repeat over a longer distance than any of the few arrangements that are calculated.", "Measured: density 5.26 g/cm³ (columbite, pycnometry).", "Measured: density 5.316 g/cm³ (columbite, X-ray density).", "Measured: volume 11.73 Å³/atom (diffraction)."], "structure": {"cell": {"a": 14.459, "b": 5.786, "c": 5.08}, "sites": [["Mn", "4c", 0, 0.1776, 0.25], ["Nb", "8d", 0.1621, 0.3181, 0.7584], ["O", "8d", 0.0817, 0.117, 0.9047], ["O", "8d", 0.0987, 0.4005, 0.4397], ["O", "8d", 0.2444, 0.3723, 0.0866]], "relaxed_in": "r²SCAN+U (U = 1.7 eV on Mn)", "before_relaxation": {"source": "a measured one from the Crystallography Open Database", "space_group": "Pbcn", "cell": {"a": 14.424, "b": 5.761, "c": 5.084}, "sites": [["Mn", "4c", 0, 0.1903, 0.25], ["Nb", "8d", 0.1616, 0.3206, 0.7478], ["O", "8d", 0.0846, 0.1178, 0.9014], ["O", "8d", 0.0973, 0.3976, 0.4363], ["O", "8d", 0.2445, 0.3752, 0.0819]]}}, "notes_on_the_results": {"notes": ["Another structure of this formula, one built by analogy with a form of MnV₂O₆, in space group C2/m, lies 45 meV per atom above the crystal.", "The relaxed crystal is itself among the listed phases, one from the Materials Project, and the Materials Project or the COD lists a sample in its space group.", "Occupations of the d shells' natural orbitals, out of 1 for each spin, with U = 1.7 eV on Mn: Mn, majority 1.00, 0.99 × 2, 0.97 × 2 and minority 0.09, 0.08, 0.03 × 2, 0.02."]}, "run_times": {"relaxation_and_ground_state": ["The learned potential PET-OMat, first guess at the structure, which DFT may not use (36 atoms): 9 s on 4 vCPUs (AMD EPYC).", "r²SCAN+U single point, 4 runs (36 atoms, 24 k-points, spin-polarised): from 19 s (light settings) to 39 s on 4 vCPUs, summing to 1.9 min.", "r²SCAN+U single point, 15 runs (spin-polarised): from 7 s (36 atoms, 30 k-points, light settings) to 72 s (72 atoms, 48 k-points) on 16 vCPUs, summing to 7.0 min.", "r²SCAN+U relaxation (36 atoms, 24 k-points, spin-polarised, 6 steps): 15 s on 16 vCPUs (AMD EPYC).", "r²SCAN+U single point with band energies, 3 runs (72 atoms, 48 k-points, spin-polarised): from 1.7 min (bands at 20 k-points) to 6.3 min (bands at 26 k-points) on 16 vCPUs (Intel Xeon), summing to 10 min.", "Together these used 4.8 vCPU-hours."]}}